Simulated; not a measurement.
{"formula": "Rb3Ce3InSe8", "space_group": "R-3m", "property": "magnetic ground state among collinear orders", "method": {"name": "r²SCAN+rVV10", "program": "dft", "known_error": "On compounds of Ce, Yb and the actinides in our tests, it told rightly whether a magnet has a net moment or is an antiferromagnet in 29 of 41, and gave moments to 30 of 43 that have no magnetic order. Its competing phases and elements may have used any of our builds. Put on one zero, their energies agreed within 0.13 meV per atom in nine of ten, but about one magnetic run in fifty ended in another state."}, "notes": ["The moments are spins alone, and a site's is that within a sphere whose radius is about 0.4 of its atom's shortest bond.", "The polarisation is averaged over about 0.1 eV.", "r²SCAN leaves the 4f electron of trivalent Ce at the Fermi level, which can make an insulator a metal. A partly filled 4f shell has several states in r²SCAN, and a calculation can end in one that is up to 0.1 eV per atom above the lowest.", "r²SCAN+rVV10 can give a metal moments that are too large, or that the real one lacks, and can choose the wrong order.", "The moment on Ce is the spin alone, without the orbital moment, which opposes the spin and is usually larger."], "caution": "Some of these results are doubtful; see the notes after them.", "structure": {"cell": {"a": 8.476, "c": 24.101}, "sites": [["Rb", "9d", 0.5, 0, 0.5], ["Ce", "9e", 0.5, 0, 0], ["In", "3a", 0, 0, 0], ["Se", "6c", 0, 0, 0.2663], ["Se", "18h", 0.161, 0.839, 0.0646]], "relaxed_in": "r²SCAN+rVV10", "starting_structure": "a calculated one from the Alexandria database"}, "values": {"magnetic_order": "ferromagnetic", "kind_of_order_is_decided_in_this_method": false, "net_moment_μB_per_formula_unit": 2.0, "magnetisation_T": 0.047, "site_moments_μB": {"Ce": 0.73}, "spin_polarisation_at_fermi_level_percent": 100, "whole_band_gap_of_the_insulating_spin_eV": 1.38, "list_of_orders": [{"order": "parallel spins", "energy_meV_per_magnetic_atom": 0}, {"order": "spins opposed in none of the Ce–Ce pairs at 4.24 Å and all at 8.40 Å", "energy_meV_per_magnetic_atom": 0.0}, {"order": "spins opposed in 2/3 of the Ce–Ce pairs at 4.24 Å and 1/3 at 8.40 Å", "energy_meV_per_magnetic_atom": 1.7}, {"order": "spins opposed in 2/3 of the Ce–Ce pairs at 4.24 Å and 2/3 at 8.40 Å", "energy_meV_per_magnetic_atom": 1.9}]}, "ground_state": {"method": "r²SCAN+rVV10", "program": "dft", "energy_above_hull_meV_per_atom": 62}, "notes_on_the_results": {"notes": ["By their coarse meshes of k-points, the list's energies can be several meV off.", "The magnetic order is undecided, since the lowest states are too close to rank with confidence. One of them has opposed spins and no net moment, and the values are for another.", "This is the lowest state found from five collinear starts. The list's distances and energies, per Ce, are from rougher runs with fewer k-points, on the structure relaxed from parallel spins. With the full k-points, and relaxed only where that promised a gain, the best other state lies within 0.1 meV per Ce of it. The list leaves out the state without moments, which lies at +323.", "The ground state's Fermi level lies less than 0.1 eV above a gap of about 0.8 eV, with 2 electrons between them for every 15 atoms, and less than 0.1 eV below a gap of about 0.4 eV, with 1 hole between them for every 15 atoms. It is a half-metal, with its gap in the minority spin."]}}